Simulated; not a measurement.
{"formula": "NaNi(SO4)2", "space_group": "P-3", "property": "a calculation that gave no result", "of": {"calculation": "magnetocrystalline anisotropy", "settings": {"functional": "r2SCAN", "self-consistent": false}}, "method": {"name": "magnetocrystalline anisotropy, for the crystal as relaxed in r²SCAN+U (U = 2.4 eV on Ni)", "program": "dft"}, "notes": ["The remaining notes are on the crystal's structure and ground state.", "In our tests on oxides, the gap in r²SCAN with a U missed measured ones by 0.5 eV on average, and was about as often too wide as too narrow.", "r²SCAN+U can choose the wrong magnetic order, or give one to a crystal that really has none."], "caution": "The crystal's structure or ground state is in some doubt; see the notes after the results.", "structure": {"cell": {"a": 4.712, "c": 7.34}, "sites": [["Na", "1a", 0, 0, 0], ["Ni", "1b", 0, 0, 0.5], ["S", "2d", "1/3", "2/3", 0.2689], ["O", "2d", "1/3", "2/3", 0.0707], ["O", "6g", 0.0507, 0.3541, 0.3338]], "relaxed_in": "r²SCAN+U (U = 2.4 eV on Ni)", "starting_structure": "a calculated one from the Alexandria database"}, "ground_state": {"method": "r²SCAN+U", "program": "dft", "energy_above_hull_meV_per_atom": 86, "magnetic_order": "antiferromagnetic"}, "notes_on_the_results": {"notes": ["The anisotropy is not settled, since second variation couldn't be solved, and self-consistent runs alone aren't made for an order of so low a symmetry. The finest k-mesh has 72 points, with a smearing of 0.05 eV.", "The remaining notes are on the crystal's structure and ground state.", "A distortion to a lower symmetry strains the crystal by up to 2.1% and shifts atoms by up to 0.07 Å, which is averaged out in the structure that is given."]}, "run_times": {"this_calculation": ["r²SCAN single point with force-theorem magnetic anisotropy, stopped by an error (24 atoms, 72 k-points, spin-polarised): 1.9 min on 16 vCPUs (Intel Xeon).", "r²SCAN single point (24 atoms, 72 k-points, spin-polarised): 42 s on 16 vCPUs (Intel Xeon).", "pymatgen, Ewald sums of magnetic dipoles: 1 s on 4 vCPUs (AMD EPYC).", "Together these used 42 vCPU-minutes."]}}